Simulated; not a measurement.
{"formula": "Sr3Ta6Si4O26", "space_group": "P-62m", "property": "point defect", "of": {"defect": "Ta on Si's site"}, "method": {"name": "r²SCAN supercell at one k-point, searched from several starting structures in PBEsol, relaxed in VASP, given its energies by single points in our DFT code, corrected for its size, and set against HSE06's band edges", "program": "VASP 6.6.1 for the supercells' structures, with our DFT code for their energies, our DFT code for the band edges and the permittivity, and pydefect 0.10.1 for the correction", "known_error": "This sort of defect wasn't checked systematically, but donors' levels deeper than 0.1 eV were 0.4 eV from measured ones on average, and anion vacancies' 0.6 eV; formation energies were 0.5 eV off for Schottky and Frenkel pairs, nearly all in halides, and a like calculation of neutral oxygen vacancies was 0.8 eV off. All those tests but the oxygen vacancies' had VASP's energies for the supercells, and not our DFT code's. The cells weren't relaxed again in our DFT code, which would usually change the energies only slightly. A capture's relaxation and emission peak are more sensitive to that."}, "notes": ["Charges from +1 to −1 were calculated, in a supercell of 117 atoms whose images lie 11.7 Å apart. There, at one mean-value k-point, away from Γ, VASP relaxed ten defect structures with PBEsol, and then, with r²SCAN, the best at each charge that the defect held. A relaxation stops, often at its first step in the second functional, once it is predicted to gain under 4 meV more in the first or 8 meV in the second, and that gain is counted. One that runs out of steps may have up to 50 meV left. The size correction (after Kumagai and Oba) uses a static permittivity of 30 to 71 by axis.", "Only the nearest neighbours are listed, so longer bonds may be left out. In such a compound of Ta, HSE06's gap may be too wide as well as too narrow, and the levels' depths err with it. The edges' error also passes into the formation energies of charged states, and of those with a shallow or localised carrier.", "The remaining notes are on the crystal's structure and ground state.", "In a wide-gap oxide of Ti, V, Nb, Ta, Mo or W, the gap in r²SCAN is typically 0 to 15% below the measured edge of absorption, by our tests."], "caution": "Some of these results are doubtful; see the notes after them.", "structure": {"cell": {"a": 8.932, "c": 7.633}, "sites": [["Sr", "3f", 0.3993, 0, 0], ["Ta", "6i", 0.7616, 0, 0.255], ["Si", "4h", "1/3", "2/3", 0.2891], ["O", "2d", "1/3", "2/3", 0.5], ["O", "3f", 0.7848, 0, 0], ["O", "3g", 0.713, 0, 0.5], ["O", "6i", 0.187, 0, 0.2713], ["O", "12l", 0.1774, 0.6868, 0.2061]], "relaxed_in": "r²SCAN", "starting_structure": "a measured one from the Crystallography Open Database"}, "values": {"host_band_gap_eV": 4.71, "stable_charges": [1, 0], "further_charges_may_be_stable": true, "transition_levels": [{"charges": "+1/0", "above_valence_band_eV": 4.53, "below_conduction_band_eV": 0.18, "kind": "electron localised at the defect"}], "formation_energy_with_fermi_level_at_valence_band_top_eV": {"+1": -2.41, "0": 2.12}, "formation_energy_with_fermi_level_in_mid_gap_eV": -0.05, "growth_for_these_energies": {"favours_the_defect": "most", "chemical_potentials_from_elements_at_0_K_eV": {"Ta": -0.6, "Si": -0.79}, "in_equilibrium_with": ["solid SiO₂ from the Materials Project", "solid SrTa₂O₆ from the Materials Project", "solid Ta₅Si₃ from the Materials Project", "solid SrTa₄O₁₁ from the Materials Project"]}, "opposite_growth": {"chemical_potentials_from_elements_at_0_K_eV": {"Ta": -8.44, "Si": -6.86}, "in_equilibrium_with": ["O₂ gas at 1000 K and 1 bar", "solid SiO₂ from the Materials Project", "solid SrTa₂O₆ from the Materials Project", "solid SrSiO₃ from the Materials Project"], "adds_to_formation_energy_eV": 1.77}, "unpaired_electrons": {"+1": 0, "0": 1}, "capture_of_a_carrier": {"charge_before": 0, "captures": "hole", "zero_phonon_line_eV": 4.53, "relaxation_energy_eV": 1.77, "mean_phonon_energy_meV": 61, "huang_rhys_factor": 29.0, "classical_barrier_to_nonradiative_capture_eV": 1.08, "emission_peak_if_radiative_eV": 2.76, "emission_width_at_300_K_eV": 0.85}}, "ground_state": {"method": "r²SCAN", "program": "our DFT code", "energy_above_hull_meV_per_atom": 5, "magnetic_order": "none"}, "notes_on_the_results": {"notes": ["Aligned by the mean electrostatic potential, HSE06's valence-band top lies 0.74 eV below r²SCAN's, and its conduction-band bottom 0.26 eV above r²SCAN's, whose gap is 3.70 eV with the supercell's settings. These values leave out spin–orbit coupling, which narrows the ground state's gap by 0.04 eV. Unless it is said below, a deep level stays put while those edges move, so its depth changes by that edge's shift.", "The formation energies and levels are from single points in our DFT code with r²SCAN, at the same k-point, on the structures that VASP relaxed: the perfect cell's and the defect's at a charge of +1, and also as the trapped electron distorts it. The elements' energies are our DFT code's too, as the chemical potentials are. The structures, the spins, the orbitals that decide which states count and the relaxation that follows a capture are VASP's. So are r²SCAN's own gap and band edges above, and the energy by which the perfect crystal traps a carrier, which therefore compares only roughly with the energies here.", "At the level (+1/0) the electron is localised on a single Ta (one with 4 O neighbours). Its energy is taken from the orbital that it fills, in the distorted cell with that orbital empty, since r²SCAN would spread it out, and moves with the conduction-band bottom from r²SCAN to HSE06. It isn't known whether the defect can turn negative, since no starting structure put a second electron into the first one's distortion.", "At a charge of +1, it has 4 O at 1.84 Å, where Si had 4 O at 1.62 Å. At a charge of 0 the defect has the localised electron. 68% of its orbital is on one Ta, with 6% on one O nearby. The Ta's 4 bonds to O, of 1.84 Å, lengthen by between 0.01 and 0.06 Å.", "These energies put the crystal 5 meV per atom above its competing phases of other formulas, which is within the functional's error, so it is taken as level with them, which narrows the chemical potentials' range or fixes them.", "At a charge of 0 the defect can capture a hole from the valence-band top, which frees 4.53 eV. The atoms then move, by 5.5 amu^½ Å in mass-weighted distance, and give 1.77 eV to phonons, so the emission peaks at 2.76 eV. Of that relaxation, 0.40 eV is the correction for the cell's size, mostly for the ions' polarisation beyond it. The motion and its forces are only those within the cell. By the forces that set off that motion, the phonons' mean energy is 61 meV, and so the Huang–Rhys factor is 29. That makes the band 0.77 eV wide at half its height in the cold, and 0.85 eV at 300 K. The two states' parabolas cross 1.1 eV up, which is the classical barrier to capture without light. Any error in HSE06's gap passes into these energies. Stiff modes rule the phonons' mean energy, so the Huang–Rhys factor is a lower bound. This isn't the light of a transition within Ta's own d or f shells, which wasn't calculated. The hole is taken from its band's edge, though by this method it first traps itself in this crystal, by 1.05 eV, which would lower the zero-phonon line by as much. In our tests in GaN, this method's emission peaks were 0.15 to 0.9 eV too low.", "Where Ta has a partly filled d or f shell, its levels are less sure, since r²SCAN misplaces such a shell. At a charge of −1 the extra electrons spread widely from each of the search's usual starting structures that settled in PBEsol, whose conduction band lies too low. So four distorted starting structures were relaxed again at a k-point where that band lies 0.17 eV higher. None gave a settled structure with those electrons localised in the gap. A DX centre isn't ruled out.", "O₂ is taken as no richer than at 1000 K and 1 bar, and all else is at 0 K. With the Fermi level less than 2.41 eV above the valence-band top its energy is below zero, so it would form until it had pushed the Fermi level back. The supercell's shape and volume were held, and the strain around this Ta reaches its images, so the formation energies may be too high or too low."]}, "run_times": {"this_property": ["Our DFT code, HSE06 single point (39 atoms, 3×3×3 k-mesh): 2.5 min on 16 vCPUs (AMD EPYC).", "Our DFT code, r²SCAN single point with band energies (39 atoms, 4×4×4 k-mesh, bands at 4 k-points): 16 s on 16 vCPUs (AMD EPYC).", "Our DFT code, r²SCAN DFPT Γ-point phonons, permittivity and Born charges with their ground state (39 atoms, 3×3×3 k-mesh, further k-points of its own for the field's response): 2.7 min on 16 vCPUs (AMD EPYC).", "pydefect, finite-size charge corrections, 14 runs: 2 to 5 s each on 4 vCPUs (AMD EPYC), summing to 42 s.", "Our DFT code, r²SCAN single point, 3 runs (117 atoms, 1 k-point): from 99 s (charged cell) to 2.4 min on 4 vCPUs (Intel Xeon), summing to 5.7 min.", "Our DFT code, r²SCAN single point with band energies (39 atoms, 4×4×4 k-mesh, bands at 13 k-points): 69 s on 4 vCPUs (Intel Xeon).", "Its runs, timed or not, include those on the perfect crystal, and any on an element, but not those behind its hull of competing phases."]}}